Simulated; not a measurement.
{"formula": "TaFeB", "space_group": "P-62m", "property": "magnetic ground state among collinear orders", "method": {"name": "r²SCAN", "program": "dft", "known_error": "On metals of V to Ni other than oxides and halides in our tests, it told rightly whether a magnet has a net moment or is an antiferromagnet in 82 of 96, made strong magnets' net moments 14% too large on average, and gave moments to 13 of 22 that have no magnetic order."}, "notes": ["The moments are spins alone, and a site's is that within a sphere whose radius is about 0.4 of its atom's shortest bond.", "The values with spin–orbit coupling rest on a further run, with no atom moved and the spins started along c. All the others leave it out.", "The polarisation is averaged over about 0.1 eV.", "Moments that are too large can reverse the polarisation's sign, as they do in iron.", "r²SCAN puts the magnetic metals Cr, Fe and Co too low in energy beside many of their compounds, so one that has been made can seem unstable, most of all where that element is among its competing phases.", "In our tests r²SCAN made most magnetic metals' net moments too large, a few by over half. A weak moment can be several times too large, and even a large one may not be real."], "caution": "Some of these results are doubtful; see the notes after them.", "structure": {"cell": {"a": 6.01, "c": 3.157}, "sites": [["Ta", "3f", 0.4093, 0, 0], ["Fe", "3g", 0.7569, 0, 0.5], ["B", "1a", 0, 0, 0], ["B", "2d", "1/3", "2/3", 0.5]], "relaxed_in": "r²SCAN", "starting_structure": "a calculated one from the Materials Project"}, "values": {"magnetic_order": "ferrimagnetic", "kind_of_order_is_decided_in_this_method": true, "net_moment_μB_per_formula_unit": 0.33, "magnetisation_T": 0.12, "site_moments_μB": {"Fe": [1.37, -1.64]}, "spin_polarisation_at_fermi_level_percent": 28, "with_spin_orbit": {"sizes_of_spin_moments_μB": {"Fe": {"from": 1.37, "to": 1.62}}, "net_spin_moment_μB_per_formula_unit": 0.34}, "without_it_on_the_same_k_points": {"sizes_of_spin_moments_μB": {"Fe": {"from": 1.38, "to": 1.63}}, "net_spin_moment_μB_per_formula_unit": 0.34}, "list_of_orders": [{"order": "the ground state's order (spins opposed in 2/3 of the Fe–Fe pairs at 2.50 Å, none at 3.15 Å, 2/3 at 4.02 Å and none at 5.98 Å)", "energy_meV_per_magnetic_atom": -101}, {"order": "spins opposed in 2/3 of the Fe–Fe pairs at 2.50 Å, none at 3.15 Å, half at 4.02 Å and 2/3 at 5.98 Å", "energy_meV_per_magnetic_atom": -88}, {"order": "spins opposed in none of the Fe–Fe pairs at 2.50 Å, none at 3.15 Å, 1/3 at 4.02 Å and 2/3 at 5.98 Å (0.9 μB on Fe)", "energy_meV_per_magnetic_atom": -6.5}, {"order": "parallel spins (0.7 μB on Fe)", "energy_meV_per_magnetic_atom": 0}]}, "ground_state": {"method": "r²SCAN", "program": "dft", "energy_above_hull_meV_per_atom": 32}, "notes_on_the_results": {"notes": ["By their coarse meshes of k-points, the list's energies can be several meV off.", "Learned potentials relaxed some other structures of this formula and put them higher, and DFT didn't calculate them, so one may still be lower.", "Spins are opposed in 2/3 of the Fe–Fe pairs at 2.53 Å and in none at 3.16 Å.", "This is the lowest state found from 16 collinear starts. The list's distances and energies, per Fe, are from rougher runs with fewer k-points, on the structure relaxed from parallel spins. With the two compared states relaxed and with the full k-points, this state lies 107 meV per Fe below parallel spins. The list leaves out further states, from +8.8 up.", "By our own fit to the orders' energies, the Fe–Fe pairs at 2.50 Å favour opposed spins, yet this order has 1/3 of them parallel. So a non-collinear order, which this search leaves out, is likely to be lower.", "In its magnetic order, a distortion shifts atoms by up to 0.01 Å, which is averaged out in the structure that is given."]}}